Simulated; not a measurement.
{"formula": "Nb4FeBi2", "space_group": "I4/mcm", "property": "plasma frequency and Fermi velocity", "method": {"name": "r²SCAN", "program": "The DFT code and BoltzTraP2 26.3.1", "known_error": "In our tests on 28 metals, its plasma frequencies missed the measured ones by 13% in the median and were mostly too high, most of all in the magnets Fe and FeSn, at 1.7 and 2.6 times the measured."}, "notes": ["BoltzTraP2 interpolated the bands from 513 irreducible k-points. The sums over the Fermi surface are at 300 K, without spin–orbit coupling. The plasma frequency is Drude's, unscreened. All electrons are taken to have one mean free path λ, which isn't calculated. Correlations that make electrons heavier are left out.", "These are the figures of the magnetic order that is given, and can change much with that order.", "The remaining notes are on the crystal's structure and ground state.", "r²SCAN puts the magnetic metals Cr, Fe and Co too low in energy beside many of their compounds, so one that has been made can seem unstable, most of all where that element is among its competing phases.", "r²SCAN can give a metal moments that are too large, or that the real one lacks, and can choose the wrong order."], "structure": {"cell": {"a": 10.742, "c": 4.901}, "sites": [["Nb", "16k", 0.0844, 0.1993, 0], ["Fe", "4a", 0, 0, 0.25], ["Bi", "8h", 0.1398, 0.6398, 0]], "relaxed_in": "r²SCAN", "starting_structure": "a calculated one, made by putting other elements into a structure from the Materials Project or the Crystallography Open Database and relaxing it with the learned potential PET-OMat"}, "values": {"plasma_frequency_eV": 1.7, "rms_fermi_velocity_1e5_m_per_s": 2.28, "resistivity_times_mean_free_path_1e-16_ohm_m2": 43.2, "lowest_plasma_frequency_eV": 1.26, "highest_plasma_frequency_eV": 2.35, "resistivity_times_mean_free_path_along_best_axis_1e-16_ohm_m2": 26.7, "resistivity_times_mean_free_path_along_worst_axis_1e-16_ohm_m2": 62.5}, "ground_state": {"method": "r²SCAN", "program": "dft", "energy_above_hull_meV_per_atom": 29, "magnetic_order": "antiferromagnetic"}, "notes_on_the_results": {"notes": ["The plasma frequency is 1.26 eV in the ab plane and 2.35 along c, with a root mean square of 1.70. On their own k-mesh, these sums have 0.43 states per eV and atom at the Fermi level.", "The resistivity times λ is 62.5 × 10⁻¹⁶ Ω m² in the ab plane and 26.7 along c, with a harmonic mean of 43.2."]}, "run_times": {"this_property": ["r²SCAN single point with band energies, 7 runs (14 atoms, 320 k-points, spin-polarised): from 37 s (bands at 42 k-points) to 2.2 min (bands at 320 k-points) on 16 vCPUs (AMD EPYC), summing to 11 min.", "BoltzTraP2, band interpolation and Boltzmann transport, 4 runs (14 atoms): from 4 s (14 bands, 210 irreducible k-points) to 7 s (14 bands, 513 irreducible k-points) on 4 vCPUs (AMD EPYC), summing to 21 s.", "Together these used 3.0 vCPU-hours."]}}